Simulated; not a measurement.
{"formula": "WNiP8", "space_group": "P-31c", "property": "Bader charges", "method": {"name": "r²SCAN, with Bader's analysis of the density", "program": "our DFT code", "known_error": "In our tests on over 100 crystals, our DFT code's and VASP's mean charges of an element differed by 0.01 e in the median, and by about 0.3 e at most, in perchlorates, where our DFT code's match a calculation with all the electrons."}, "notes": ["A Bader charge is not an oxidation state: in a salt it's usually smaller, and in an alloy it also counts how the atoms share the space.", "Our own script averages the atoms' charges, and gives any maximum of the density on a bond between two like atoms of a non-metal or metalloid to those atoms.", "Electrons between the atoms, as in an electride, count as an atom's unless the density has a maximum there.", "The values leave out spin–orbit coupling."], "values": {"mean_charges_e": {"W": 1.1, "Ni": 0.22, "P": -0.17}, "mean_basin_volumes_Å3": {"W": 14.3, "Ni": 10.6, "P": 15.3}}, "structure": {"cell": {"a": 6.231, "c": 8.758}, "sites": [["W", "2c", "1/3", "2/3", 0.25], ["Ni", "2b", 0, 0, 0], ["P", "4f", "1/3", "2/3", 0.5369], ["P", "12i", 0.0451, 0.3204, 0.6532]], "relaxed_in": "r²SCAN", "starting_structure": "a calculated one from the Materials Project"}, "ground_state": {"method": "r²SCAN", "program": "our DFT code", "energy_above_hull_meV_per_atom": 15, "magnetic_order": "none"}, "run_times": {"this_property": ["Our DFT code, r²SCAN single point with Bader charges (20 atoms, 384 k-points): 24 s on 16 vCPUs (AMD EPYC)."]}}